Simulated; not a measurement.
{"formula": "NbTe4", "space_group": "P4/mcc", "property": "pair of antisites", "of": {"defect": "Nb and Te on each other's sites", "charge": 0}, "method": {"name": "r²SCAN+rVV10 supercell, relaxed in a fixed cell", "program": "dft", "known_error": "It wasn't checked against measurement; in our tests larger cells changed it by up to 0.52 eV, and may change it by more where the two atoms aren't neighbours or leave their sites."}, "notes": ["The values leave out spin–orbit coupling.", "The remaining notes are on the crystal's structure and ground state.", "A real form can lie above another if it is made at high pressure or temperature. DFT can also misrank two forms, as r²SCAN puts rutile above anatase, and hcp Co above bcc."], "structure": {"cell": {"a": 6.54, "c": 6.884}, "sites": [["Nb", "2a", 0, 0, 0.25], ["Te", "8m", 0.1424, 0.3258, 0]], "relaxed_in": "r²SCAN+rVV10", "starting_structure": "a calculated one from the Materials Project"}, "values": {"energy_to_exchange_two_nearby_atoms_eV": null}, "ground_state": {"method": "r²SCAN+rVV10", "program": "dft", "energy_above_hull_meV_per_atom": 18, "magnetic_order": "none"}, "notes_on_the_results": {"notes": ["Its energy isn't settled. The crystal itself has a lower form, into which the defect lets it relax. With both atoms back on their own sites, the supercell of 50 atoms relaxes to 12 meV per atom under the crystal, or 0.58 eV in all. There Nb has moved furthest, by 0.30 Å, and to within 0.1 Å the space group is P-1. In a supercell of 50 atoms that repeats every 9.5 Å, the calculation gave 4.09 eV for the exchange of Nb–Te (2.89 Å). The swap is set against the supercell relaxed without it, which lies 0.58 eV under the undistorted crystal. A lone swap's energy in this crystal may be very different, so nothing here counts as a value. A learned potential (PET-OMat) gave DFT its first guess.", "The remaining notes are on the crystal's structure and ground state.", "The crystal lies 18 meV per atom above another structure of this formula, one from the Materials Project in space group P4/ncc."]}, "run_times": {"this_property": ["The learned potential PET-OMat, relaxations of a supercell with an antisite pair (50 atoms, 1 defect position): 42 s on 16 vCPUs (AMD EPYC).", "r²SCAN+rVV10 relaxation in a fixed cell, 3 runs (50 atoms, 12 k-points): from 76 s (7 steps) to 2.4 min (13 steps) on 16 vCPUs (AMD EPYC), summing to 5.5 min.", "r²SCAN+rVV10 single point, 8 runs: from 47 s (10 atoms, 560 k-points) to 4.3 min (50 atoms, 112 k-points) on 16 vCPUs (AMD EPYC), summing to 19 min.", "r²SCAN+rVV10 single point (10 atoms, 60 k-points): 8 s on 4 vCPUs (AMD EPYC).", "Together these used 6.6 vCPU-hours.", "Its runs, timed or not, include those on the perfect crystal."]}}